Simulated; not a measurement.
{"formula": "Ga2AsP", "space_group": "P-4m2", "property": "surface energy and band edges", "of": {"face": "(1 0 0)", "terminations": ["GaAs, with GaP at 1.96 Å beneath it as cut", "GaP, with GaAs at 1.96 Å beneath it as cut"]}, "method": {"name": "r²SCAN on a slab, with HSE06 for the band edges that are marked so", "program": "dft", "known_error": "In our tests on ten faces, ionisation energies were on average 0.4 eV off in HSE06 and 0.8 in r²SCAN, and up to 1.1 and 1.7 too low (MgO), and seven faces' affinities 0.3 and 0.4 eV off on average, and up to 0.9 and 1.2; the surface energy is untested."}, "notes": ["The band edges are the crystal's own, and leave out the face's states in the gap, which either side may hold.", "The cut breaks 4.6 Ga–As (2.43 Å) and 4.6 Ga–P (2.38 Å) bonds per nm², for the two new faces together.", "The slab's two sides differ, so its energy and stress are their means, and any pair of numbers is in the order of the terminations.", "The slab is bare and stoichiometric. A learned potential (PET-OMat) chose its cut and starting positions, from which r²SCAN relaxed it, with its middle held. A reconstruction may have been missed.", "The remaining notes are on the crystal's structure and ground state.", "The gap in r²SCAN is typically 20 to 30% too narrow, by our tests."], "structure": {"cell": {"a": 3.929, "c": 5.559}, "sites": [["Ga", "2g", 0, 0.5, 0.2585], ["As", "1a", 0, 0, 0], ["P", "1c", 0.5, 0.5, 0.5]], "relaxed_in": "r²SCAN", "starting_structure": "an ordered model of a disordered alloy, made by putting other elements into a structure from the Materials Project or the Crystallography Open Database and relaxing it with the learned potential PET-OMat", "slab": {"atoms": 24, "thickness_A": 23.6, "surface_cell": {"a": 3.93, "b": 5.56, "gamma": 90.0}}}, "values": {"mean_surface_energy_J_per_m2": 0.8, "ionisation_energy_eV": [5.26, 5.28], "electron_affinity_eV": [3.71, 3.74], "ionisation_energy_hse06_eV": [5.47, 5.48], "electron_affinity_hse06_eV": [3.57, 3.59], "empty_surface_states_below_conduction_bottom_eV": 0.39, "mean_tensile_surface_stress_averaged_over_directions_N_per_m": 0.6, "outer_atoms_move_out_from_slab_middle_A": [{"Ga": -0.47, "As": 0.27}, {"Ga": -0.39, "P": 0.15}]}, "ground_state": {"method": "r²SCAN", "program": "dft", "energy_above_hull_meV_per_atom": 8, "magnetic_order": "none"}, "run_times": {"this_property": ["The learned potential PET-OMat, first guess at the structure, which DFT may not use (4 atoms): 9 s on 4 vCPUs (Intel Xeon).", "The learned potential PET-OMat, screening and relaxations of candidate slabs, 3 runs (at most 128 atoms): from 26 s (1 face) to 3.2 min (12 faces) on 16 vCPUs, summing to 4.0 min.", "r²SCAN single point, 14 runs: from 7 s (4 atoms, 168 k-points) to 45 s (28 atoms, 12 k-points, cell with vacuum) on 4 vCPUs (AMD EPYC), summing to 5.4 min.", "r²SCAN single point, 2 runs (cell with vacuum): 26 s (40 atoms, 12 k-points) and 38 s (32 atoms, 100 k-points) on 16 vCPUs (AMD EPYC).", "r²SCAN relaxation in a fixed cell, 6 runs (cell with vacuum): from 12 s (16 atoms, 15 k-points, 5 steps) to 29 s (40 atoms, 9 k-points, 5 steps) on 16 vCPUs (AMD EPYC), summing to 1.8 min.", "r²SCAN single point with band energies, 3 runs (cell with vacuum): from 26 s (32 atoms, 16 k-points, bands at 24 k-points) to 49 s (40 atoms, 12 k-points, bands at 22 k-points) on 16 vCPUs, summing to 2.0 min.", "r²SCAN single point with band energies, 2 runs (4 atoms, bands at 1 k-point): 4 s (108 k-points) and 4 s (72 k-points) on 4 vCPUs (AMD EPYC).", "HSE06 single point with band energies (4 atoms, 108 k-points, bands at 1 k-point): 8 s on 16 vCPUs (AMD EPYC).", "HSE06 single point, 3 runs (cell with vacuum): from 1.7 min (16 atoms, 12 k-points) to 6.0 min (28 atoms, 6 k-points) on 16 vCPUs (AMD EPYC), summing to 11 min.", "Together these used 5.7 vCPU-hours.", "These runs were for 3 cuts of its faces together."]}}